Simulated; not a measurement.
{"formula": "MoRh2Zn2", "space_group": "Cmmm", "property": "electric field gradients and quadrupole couplings", "method": {"name": "r²SCAN", "program": "dft", "known_error": "In our tests on 74 crystals, 83 quadrupole couplings of various elements lay typically 10% from the measured ones, and within 25% four times in five, though small ones can be far off."}, "notes": ["The gradients are for atoms at rest. Vzz is the tensor's principal value of largest size. A coupling is the size of eQVzz/h, for the isotope's tabulated quadrupole moment Q (Stone, IAEA, INDC(NDS)-0833, 2021)."], "caution": "Some of these results are doubtful; see the notes after them.", "values": {"sites": {"Mo": {"Vzz_1e21_V_per_m2": 1.95, "asymmetry": 0.65, "isotope": "95Mo", "quadrupole_coupling_size_MHz": 1.04, "highest_NQR_line_MHz": 0.291}, "Rh": {"Vzz_1e21_V_per_m2": 4.03, "asymmetry": 0.29}, "Zn": {"Vzz_1e21_V_per_m2": -1.62, "asymmetry": 0.14, "Vzz_axis": "along a (towards a neighbouring Zn)", "isotope": "67Zn", "quadrupole_coupling_size_MHz": 4.77, "highest_NQR_line_MHz": 1.43}}}, "structure": {"cell": {"a": 2.786, "b": 18.661, "c": 2.801}, "sites": [["Mo", "2a", 0, 0, 0], ["Rh", "4j", 0, 0.4022, 0.5], ["Zn", "4i", 0, 0.1895, 0]], "relaxed_in": "r²SCAN", "starting_structure": "a calculated one from the Alexandria database"}, "ground_state": {"method": "r²SCAN", "program": "dft", "energy_above_hull_meV_per_atom": 113, "magnetic_order": "none"}, "notes_on_the_results": {"notes": ["At Mo and Rh, a coarser mesh of k-points may change the gradient by up to a quarter, or by 0.04 × 10²¹ V/m² where it is small."]}, "run_times": {"this_property": ["r²SCAN single point with electric field gradients (5 atoms, 5,400 k-points): 21 s on 16 vCPUs (Intel Xeon).", "r²SCAN single point with electric field gradients (5 atoms, 3,060 k-points): 52 s on 4 vCPUs (Intel Xeon).", "Together these used 9.1 vCPU-minutes."]}}